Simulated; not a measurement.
{"formula": "La2MoO6", "space_group": "I4_1/acd", "property": "point defect", "of": {"defect": "Mg on La's site"}, "method": {"name": "r²SCAN supercell at one k-point, searched from several starting structures in PBEsol, corrected for its size, and set against HSE06's band edges", "program": "VASP 6.6.1, with our DFT code for the band edges and the permittivity, and pydefect 0.10.1 for the correction", "known_error": "Twenty-four acceptors' levels were 0.26 eV from measured ones on average, and mostly too deep; formation energies were 0.5 eV off for Schottky and Frenkel pairs, nearly all in halides, and a like calculation of neutral oxygen vacancies was 0.8 eV off."}, "notes": ["Charges from +3 to −1 were calculated, in a supercell of 144 atoms whose images lie 11.6 Å apart. There, at one mean-value k-point, away from Γ, VASP relaxed 17 defect structures with PBEsol, and then, with r²SCAN, the best at each charge that the defect held. A relaxation stops, often at its first step in the second functional, once it is predicted to gain under 4 meV more in the first or 8 meV in the second, and that gain is counted. One that runs out of steps may have up to 50 meV left. The size correction (after Kumagai and Oba) uses a static permittivity of 13.6 to 15.5 by axis.", "This Mg has no valence electron left to give once the defect's charge is −1, so at +1 the further holes are on the host's atoms. Only the nearest neighbours are listed, so longer bonds may be left out.", "The remaining notes are on the crystal's structure and ground state.", "In a wide-gap oxide of Ti, V, Nb, Ta, Mo or W, the gap in r²SCAN is typically 0 to 15% below the measured edge of absorption, by our tests."], "caution": "Some of these results are doubtful; see the notes after them.", "structure": {"origin_choice": 2, "cell": {"a": 5.8, "c": 32.116}, "sites": [["La", "16d", 0, 0.25, 0.0385], ["Mo", "8a", 0, 0.25, 0.375], ["O", "16e", 0.2439, 0, 0.25], ["O", "32g", 0.1667, 0.0816, 0.8398]], "relaxed_in": "r²SCAN", "starting_structure": "a calculated one from the Materials Project"}, "values": {"stable_charges": null, "transition_levels": null, "formation_energy_with_fermi_level_at_valence_band_top_eV": null, "formation_energy_with_fermi_level_in_mid_gap_eV": null}, "ground_state": {"method": "r²SCAN", "program": "our DFT code", "energy_above_hull_meV_per_atom": 0, "magnetic_order": "none"}, "notes_on_the_results": {"notes": ["The band edges are HSE06's, by our DFT code, 4.0 eV apart. Aligned by the mean electrostatic potential, HSE06's valence-band top lies 0.62 eV below r²SCAN's, and its conduction-band bottom 0.33 eV above r²SCAN's, whose gap is 3.05 eV with the supercell's settings. Unless it is said below, a deep level stays put while those edges move, so its depth changes by that edge's shift.", "The defect's levels aren't settled, since at a charge of +3 a run didn't finish or didn't settle.", "The study goes on without counting those runs of the defect, so none of the numbers below is settled. As the Fermi level rises through the gap, the defect's charge goes from +2 to +1, then −1. (+2/+1) lies 1.04 eV above the valence-band top and 2.96 eV below the conduction-band bottom. (+1/−1) lies 1.18 eV above the valence-band top and 2.82 eV below the conduction-band bottom. It takes more than one electron at once (negative U), and there the charge 0 lies 0.14 eV higher with its hole self-trapped (and its self-interaction taken out). A missing state could only deepen the acceptor level.", "At a charge of −1, it has 4 O at 2.03 to 2.08 Å, where La had 8 O at 2.37 to 2.72 Å (of which 4 O are now 3.43 Å away), and lies 0.8 Å off the site. At a charge of +1, it has 5 O at 1.99 to 2.70 Å, where La had 8 O at 2.37 to 2.72 Å (of which 3 O are now 2.76 to 3.56 Å away), and lies 0.7 Å off the site, and one O atom has moved 1.5 Å off its site, and two O have formed a bond of 1.51 Å. At a charge of +2, with one unpaired electron and 86% of the atoms' spin on two O, it has 5 O at 2.00 to 2.17 Å, where La had 8 O at 2.37 to 2.72 Å (of which 3 O are now 2.72 to 3.46 Å away), and lies 0.8 Å off the site, and one O atom has moved 1.4 Å towards the defect's site, and two O have formed a bond of 1.37 Å.", "Formation energy, not settled: 1.76 eV with the Fermi level in mid-gap (0.36 eV at the valence-band top and −0.24 eV at the conduction-band bottom), under the conditions of growth that favour the defect most, with chemical potentials, counted from the elements at 0 K, of −4.85 eV for Mg and −8.15 eV for La, in equilibrium with O₂ gas at 1000 K and 1 bar, solid MgO from the Materials Project and solid La₆Mo₈O₃₃. Where the energy is below zero, the defect would form until it had moved the Fermi level.", "At a charge of 0 the defect can capture an electron from the conduction-band bottom, which frees 2.97 eV. Its luminescence isn't settled, since its levels aren't, so these numbers are only for information. The atoms then move, by 3.7 amu^½ Å in mass-weighted distance, and give 1.30 eV to phonons, so the emission peaks at 1.66 eV. Of that relaxation, 0.24 eV is the correction for the cell's size, mostly for the ions' polarisation beyond it. The motion and its forces are only those within the cell. By the forces that set off that motion, the phonons' mean energy is 51 meV, and so the Huang–Rhys factor is 26. That makes the band 0.60 eV wide at half its height in the cold, and 0.70 eV at 300 K. The two states' parabolas cross 0.53 eV up, which is the classical barrier to capture without light. Any error in HSE06's gap passes into these energies. This capture is at the level (0/−1), 1.04 eV above the valence-band top and 2.97 eV below the conduction-band bottom. That isn't among the levels above, since the state at a charge of 0 misses being stable by 0.14 eV where it comes nearest. In that state the hole traps itself. It is shared by two O, which close from 2.82 to 2.45 Å and hold 42% of its orbital each.", "At a charge of +3 at least one starting structure didn't settle, or rearranged the whole cell, and is left out."]}, "run_times": {"this_property": ["Our DFT code, r²SCAN single point (36 atoms, 25 k-points): 23 s on 4 vCPUs (AMD EPYC).", "Our DFT code, HSE06 single point with band energies (36 atoms, 25 k-points, bands at 3 k-points): 5.9 min on 16 vCPUs (AMD EPYC).", "Our DFT code, r²SCAN single point with band energies (36 atoms, 49 k-points, bands at 4 k-points): 15 s on 16 vCPUs (AMD EPYC).", "Our DFT code, r²SCAN DFPT Γ-point phonons, permittivity and Born charges with their ground state (36 atoms, 25 k-points, further k-points of its own for the field's response): 2.3 min on 16 vCPUs (AMD EPYC).", "pydefect, finite-size charge corrections, 26 runs: 2 to 6 s each on 4 vCPUs, summing to 84 s.", "Its runs, timed or not, include those on the perfect crystal, and any on an element, but not those behind its hull of competing phases."]}}